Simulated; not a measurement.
{"formula": "SrZn2Si2", "space_group": "P4/nmm", "property": "Bader charges", "method": {"name": "r²SCAN, with Bader's analysis of the density", "program": "our DFT code", "known_error": "In our tests on over 100 crystals, our DFT code's and VASP's mean charges of an element differed by 0.01 e in the median, and by about 0.3 e at most, in perchlorates, where our DFT code's match a calculation with all the electrons."}, "notes": ["Sites are numbered by element in the order of the structure's list, and are given only where an element's atoms differ by 0.05 e or more.", "A Bader charge is not an oxidation state: in a salt it's usually smaller, and in an alloy it also counts how the atoms share the space.", "Our own script averages the atoms' charges, and gives any maximum of the density on a bond between two like atoms of a non-metal or metalloid to those atoms.", "Electrons between the atoms, as in an electride, count as an atom's unless the density has a maximum there."], "structure": {"origin_choice": 2, "cell": {"a": 4.264, "c": 10.474}, "sites": [["Sr", "2c", 0.25, 0.25, 0.2487], ["Zn", "2a", 0.75, 0.25, 0], ["Zn", "2c", 0.25, 0.25, 0.6329], ["Si", "2b", 0.75, 0.25, 0.5], ["Si", "2c", 0.25, 0.25, 0.8669]], "relaxed_in": "r²SCAN", "starting_structure": "a calculated one from the Open Quantum Materials Database"}, "values": {"mean_charges_e": {"Sr": 1.37, "Zn": 0.0, "Si": -0.68}, "charges_of_unlike_sites_e": {"Zn1": 0.09, "Zn2": -0.09, "Si1": -0.49, "Si2": -0.88}, "mean_basin_volumes_Å3": {"Sr": 18.1, "Zn": 16.1, "Si": 22.4}}, "ground_state": {"method": "r²SCAN", "program": "our DFT code", "energy_above_hull_meV_per_atom": 41, "magnetic_order": "none"}, "notes_on_the_results": {"notes": ["The remaining notes are on the crystal's structure and ground state.", "The crystal lies 41 meV per atom above another structure of this formula, one built by analogy with a form of SrZn₂Ge₂, in space group I4/mmm."]}, "run_times": {"this_property": ["Our DFT code, r²SCAN single point with Bader charges (10 atoms, 486 k-points): 28 s on 4 vCPUs (Intel Xeon)."]}}